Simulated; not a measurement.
{"formula": "K4W2O6S2·3H2O", "space_group": "C2/c", "property": "band gap", "method": {"name": "HSE06, without phonons or spin–orbit coupling, but for the values that name the coupling", "program": "dft"}, "notes": ["The change that spin–orbit coupling makes to the gap is from HSE06 made self-consistent with it.", "Coordinates of k are in the reciprocal axes of the conventional cell."], "values": {"band_gap_eV": 5.07, "gap_type": "indirect, but nearly direct", "valence_top_at": "Γ", "conduction_bottom_at": "zone-boundary point k = (0.5, 0.5, 0)", "least_direct_gap_eV": 5.08, "least_direct_gap_at": "zone-boundary point k = (0.5, 0.5, 0)", "band_gap_with_spin_orbit_eV": 5.03, "gap_type_with_spin_orbit": "direct, or nearly so", "least_direct_gap_with_spin_orbit_eV": 5.03}, "structure": {"cell": {"a": 9.9, "b": 8.361, "c": 18.52, "beta": 99.3}, "sites": [["K", "8f", 0.0684, 0.1942, 0.0619], ["K", "8f", 0.2074, 0.0128, 0.7858], ["W", "8f", 0.0743, 0.3835, 0.8794], ["O", "4e", 0, 0.2085, 0.25], ["O", "8f", 0.0206, 0.4414, 0.1496], ["O", "8f", 0.1621, 0.41, 0.9696], ["O", "8f", 0.1939, 0.1132, 0.429], ["O", "8f", 0.1986, 0.3422, 0.8237], ["H", "8f", 0.005, 0.2833, 0.2098], ["H", "8f", 0.2397, 0.305, 0.5784], ["H", "8f", 0.2449, 0.0431, 0.4662], ["S", "8f", 0.0663, 0.1729, 0.6233]], "relaxed_in": "r²SCAN", "starting_structure": "a calculated one from the Materials Project"}, "ground_state": {"method": "r²SCAN", "program": "dft", "energy_above_hull_meV_per_atom": 0, "band_gap_eV": 4.26, "band_gap_with_spin_orbit_eV": 4.22, "magnetic_order": "none"}, "notes_on_the_results": {"on_the_method": {"known_error": "In our tests on 35 oxides of early transition metals to which it gave over 4 eV, HSE06's gap was always wider than the measured one, mostly an edge of absorption, by 1.0 eV on average."}}, "run_times": {"this_property": ["HSE06 single point with band energies, 2 runs (46 atoms, 9 k-points): 26 s (bands at 1 k-point) and 36 s (bands at 5 k-points) on 16 vCPUs (AMD EPYC).", "HSE06+SOC single point with band energies (46 atoms, 9 k-points, bands at 1 k-point): 1.7 min on 32 vCPUs (AMD EPYC).", "Together these used 70 vCPU-minutes."]}}